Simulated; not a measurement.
{"formula": "Ca2CoWO6", "space_group": "R3", "property": "magnetic ordering temperature, exchange couplings and magnons", "method": {"name": "r²SCAN+U (U = 2.3 eV on Co and 3 eV on W) fit to collinear orders' energies, with a classical Monte Carlo", "program": "The DFT code and UppASD 6.0.2", "known_error": "On oxides and fluorides with a U it was mostly too low, and came within a quarter of the measured ordering temperature for 7 of 9 in our first test but only 1 of 11 in a second, where it gave 0.1 to 2 times the measured one, and it was far too high for a ferromagnetic iodide."}, "notes": ["The couplings are from the energies of collinear orders, with the relaxed crystal held. 12 runs were made, in cells of up to 40 atoms. The k-meshes have 16 to 36 points.", "The magnons are from linear spin-wave theory without anisotropy.", "The Curie–Weiss temperature is much rougher than an ordering temperature, and can have the wrong sign where couplings compete.", "A coupling's neighbours are the number of such pairs that an atom of its first site has, on average.", "With the same couplings, quantum spins S would have mean-field and Curie–Weiss temperatures (S + 1)/S times as large as these classical ones.", "With a U the couplings and magnons may still be too strong. Classical spins order too low, which can hide that in the temperature.", "The values leave out spin–orbit coupling.", "The remaining notes are on the crystal's structure and ground state.", "In our tests on oxides, the gap in r²SCAN with a U missed measured ones by 0.5 eV on average, and was about as often too wide as too narrow.", "r²SCAN+U can choose the wrong magnetic order, or give one to a crystal that really has none."], "values": {"neel_temperature_K": 20, "mean_field_temperature_K": 25, "curie_weiss_temperature_K": -29, "model_keeps_the_order": true, "magnon_bandwidth_meV": 4.7, "fastest_magnon_speed_km_per_s": 3.2, "mean_spins_with_what_they_induce_μB": {"Co": 3.0}, "chief_couplings": [{"pair": "Co–Co", "distance_Å": 5.51, "neighbours": 6, "spins": "opposed", "J_meV": -0.16}, {"pair": "Co–Co", "distance_Å": 5.51, "neighbours": 6, "spins": "parallel", "J_meV": -0.09}, {"pair": "Co–Co", "distance_Å": 7.79, "neighbours": 6, "spins": "opposed", "J_meV": -1.0}]}, "structure": {"cell": {"a": 5.512, "c": 13.493}, "sites": [["Ca", "3a", 0, 0, 0], ["Ca", "3a", 0, 0, 0.5027], ["Co", "3a", 0, 0, 0.2388], ["W", "3a", 0, 0, 0.7358], ["O", "9b", 0.0114, 0.4241, 0.4776], ["O", "9b", 0.0937, 0.7354, 0.3152]], "relaxed_in": "r²SCAN+U (U = 2.3 eV on Co and 3 eV on W)", "starting_structure": "a calculated one from the Materials Project"}, "ground_state": {"method": "r²SCAN+U", "program": "dft", "energy_above_hull_meV_per_atom": 27, "magnetic_order": "antiferromagnetic"}, "notes_on_the_results": {"notes": ["They are fitted to E = −Σ J e·e over pairs of unit vectors, so a positive J favours parallel spins. There are 3 couplings, out to 7.8 Å, which take in those of longer bonds. The fit misses the energies by 0.02 meV per spin, where those energies span 7.0 meV per spin.", "All of one atom's couplings add up to: Co +6.43 meV. In such a sum each counts as positive where it favours this order. In the model, parallel spins lie 7.0 meV per spin above this order, with the structure held.", "In the model this order is stable against every small turn, so no spiral, canting or other order lies lower.", "The remaining notes are on the crystal's structure and ground state.", "The crystal lies 27 meV per atom above another structure of this formula, a measured one (COD 7222332) in space group P2_1/c."]}, "run_times": {"this_property": ["r²SCAN+U single point, 2 runs (20 atoms, 32 k-points, spin-polarised): 19 to 20 s each on 4 vCPUs (AMD EPYC).", "r²SCAN+U single point, 10 runs (spin-polarised): from 14 s (20 atoms, 36 k-points) to 48 s (40 atoms, 3×3×3 k-mesh) on 16 vCPUs (AMD EPYC), summing to 4.5 min.", "UppASD, classical Heisenberg Monte Carlo temperature scan with the model's ground state and spin waves (2 spins and 18 couplings per cell, supercells of some thousands of spins): 18 s on 16 vCPUs (AMD EPYC).", "Together these used 80 vCPU-minutes."]}}